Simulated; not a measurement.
{"formula": "Mn2Sc2O7", "space_group": "Fd-3m", "property": "dielectric response", "method": {"name": "PBEsol+U (U = 3.9 eV on Mn) perturbation theory, at 0 K, in its magnetic order", "program": "dft", "known_error": "In our tests of PBEsol on magnetic insulators, nearly all with a U, the electronic permittivity was typically 17% above the measured one (17 crystals, whose mean errors ran from 5 to 40%), and the static one typically 15% off, mostly too high, and at worst by about 43% (19, many measured at room temperature)."}, "notes": ["The indices and the reflectance, at normal incidence, hold well below the gap and above the vibrations, and the polarisability is by Clausius and Mossotti's relation.", "Tensors have x along a and y in the plane of a and b, and a Born tensor is that of the atom at its site's listed position, with a row for each direction of the field. An element's sites are numbered in the structure's order.", "The listed frequencies are harmonic, at Γ and transverse, with each degenerate set given once. Stability away from Γ wasn't calculated.", "The remaining notes are on the crystal's structure and ground state.", "In our tests on oxides, the gap in r²SCAN with a U missed measured ones by 0.5 eV on average, and was about as often too wide as too narrow.", "r²SCAN+U can choose the wrong magnetic order, or give one to a crystal that really has none."], "caution": "Some of these results are doubtful; see the notes after them.", "structure": {"origin_choice": 2, "cell": {"a": 9.59}, "sites": [["Mn", "16c", 0, 0, 0], ["Sc", "16d", 0.5, 0.5, 0.5], ["O", "8b", 0.375, 0.375, 0.375], ["O", "48f", 0.3351, 0.125, 0.125]], "relaxed_in": "r²SCAN+U (U = 1.7 eV on Mn)", "starting_structure": "a calculated one from the Materials Project"}, "values": {"static_permittivity": 26.6, "electronic_permittivity": 7.86, "ionic_permittivity": 18.7, "refractive_index": 2.8, "principal_refractive_indices": [2.804, 2.804, 2.804], "birefringence": 0.0, "reflectance_below_the_gap": 0.225, "electronic_polarisability_Å3_per_formula_unit": 18.2, "static_permittivity_tensor": [[26.6, 0, 0], [0, 26.6, 0], [0, 0, 26.6]], "electronic_permittivity_tensor": [[7.86, 0, 0], [0, 7.86, 0], [0, 0, 7.86]], "born_charges_e": [{"site": "Mn", "mean": 4.32, "tensor": [[4.32, -0.61, -0.61], [-0.61, 4.32, -0.61], [-0.61, -0.61, 4.32]]}, {"site": "Sc", "mean": 3.98, "tensor": [[3.98, 0.03, 0.03], [0.03, 3.98, 0.03], [0.03, 0.03, 3.98]]}, {"site": "O1", "mean": -2.74}, {"site": "O2", "mean": -2.31, "tensor": [[-1.75, 0, 0], [0, -2.59, 1.11], [0, 1.11, -2.59]]}], "infrared_active_frequencies_cm-1": [150, 236, 284, 333, 420, 523, 613], "permittivity_that_each_adds": [11.3, 0.25, 0.59, 0.48, 2.93, 1.46, 1.65], "other_optical_frequencies_cm-1": [66, 160, 245, 252, 264, 328, 359, 363, 387, 427, 447, 495, 509, 548, 562, 629, 690, 747], "highest_polar_longitudinal_frequency_cm-1": 727}, "ground_state": {"method": "r²SCAN+U", "program": "dft", "energy_above_hull_meV_per_atom": 0, "magnetic_order": "ferromagnetic"}, "notes_on_the_results": {"notes": ["Perturbation theory here doesn't take r²SCAN+U with spin, so the crystal was relaxed again in PBEsol+U, with a U of 3.9 eV on Mn. These results are for that crystal, and the structure that is given is the one from which it began. The new cell is 0.6% smaller, and its gap on the k-mesh is 1.32 eV.", "Of the 18.7 that the ions add to the mean permittivity, 11.3 comes from the vibration at 150 cm⁻¹ (kinetic energy 62% Sc, 23% Mn and 15% O), 2.93 from that at 420 cm⁻¹ (68% O, 17% Sc and 15% Mn) and 1.65 from that at 613 cm⁻¹ (85% O and 14% Mn). The polar vibrations' mean frequency, weighted by what each adds and taken over inverse squares, is 185 cm⁻¹.", "The lowest optical vibration's kinetic energy is 100% Sc, and the highest one's 100% O.", "With so narrow a gap the electronic permittivity can be far off.", "The structure's symmetry forbids piezoelectricity."]}, "run_times": {"this_property": ["PBEsol+U single point, 2 runs (22 atoms, spin-polarised): 8 s (4×4×4 k-mesh) and 13 s (6×6×6 k-mesh) on 4 vCPUs (AMD EPYC).", "PBEsol+U relaxation (22 atoms, 4×4×4 k-mesh, spin-polarised, 5 steps): 91 s on 4 vCPUs (Intel Xeon).", "PBEsol+U single point with band energies, 2 runs (22 atoms, 6×6×6 k-mesh, spin-polarised): 14 s (bands at 5 k-points) and 51 s (bands at 20 k-points) on 4 vCPUs.", "PBEsol+U DFPT Γ-point phonons, permittivity and Born charges with their ground state (22 atoms, 5×5×5 k-mesh, 6×6×6 k-mesh for the field's response in a reduced basis, spin-polarised): 11 min on 16 vCPUs (Intel Xeon).", "Together these used 3.3 vCPU-hours."]}}